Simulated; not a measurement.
{"formula": "P2SeO7", "space_group": "Pa-3", "property": "phonon spectrum", "method": {"name": "harmonic phonons by finite displacements in r²SCAN", "program": "Our DFT code for the forces and phonopy 4.13 for the interpolation, with our own scripts for the force constants and sums", "known_error": "In our tests of r²SCAN, 11 of 136 crystals with a measured structure had an imaginary mode, and in 7 crystals whose lowest mode was at 20i to 73i cm⁻¹, VASP's lay within 9 cm⁻¹ of it."}, "notes": ["The force constants are from frozen waves at 4 distinct wavevectors, on a superlattice that is at least 16 Å across.", "The LO–TO splitting is from Born charges and ε∞ found by perturbation theory in our DFT code with r²SCAN.", "The zone's boundary is listed only where a wave doubles the cell.", "The dispersion's lines are in the reciprocal axes of the conventional cell, and run from Γ up to the wave that doubles the primitive cell. A point with * is interpolated, which is least sure for the lowest branches, and can make a real mode imaginary. At ζ = 0 the longitudinal modes have their shift for that direction. Only the lowest and the highest modes are listed, and … stands for the rest.", "A negative frequency is an imaginary one.", "The remaining notes are on the crystal's structure and ground state.", "The gap in r²SCAN is typically 20 to 30% too narrow, by our tests."], "caution": "Some of these results are doubtful; see the notes after them.", "values": {"has_imaginary_modes": true, "most_imaginary_frequency_cm-1": -153, "most_imaginary_at": "Γ", "highest_frequency_cm-1": 1234, "optical_frequencies_at_gamma_cm-1": [-153, -153, -153, -143, -143, -80, -80, -80, -66, -66, -66, -50, 32, 32, 32, 64, 72, 72, 72, 90, 90, 109, 109, 109, 146, 146, 146, 150, 150, 185, 185, 185, 187, 187, 187, 193, 195, 195, 217, 217, 217, 237, 237, 237, 256, 264, 264, 264, 276, 286, 286, 317, 317, 317, 329, 329, 329, 354, 354, 354, 355, 355, 370, 370, 370, 480, 483, 483, 483, 497, 497, 504, 504, 504, 505, 505, 505, 519, 519, 519, 526, 526, 539, 539, 539, 668, 674, 674, 674, 913, 913, 913, 929, 983, 983, 983, 985, 985, 1014, 1014, 1014, 1061, 1061, 1064, 1064, 1064, 1093, 1093, 1093, 1095, 1099, 1099, 1099, 1126, 1230, 1230, 1230], "frequencies_at_zone_boundary_cm-1": {"X": [-136, -136, -133, -133, -76, -76, -69, -69, -50, -50, -39, -39, -22, -22, 23, 23, 59, 59, 75, 75, 83, 83, 101, 101, 134, 134, 140, 140, 168, 168, 170, 170, 183, 183, 195, 195, 198, 198, 205, 205, 209, 209, 219, 219, 238, 238, 264, 264, 274, 274, 288, 288, 301, 301, 303, 303, 314, 314, 320, 320, 357, 357, 360, 360, 366, 366, 367, 367, 472, 472, 494, 494, 498, 498, 503, 503, 508, 508, 511, 511, 512, 512, 522, 522, 535, 535, 543, 543, 673, 673, 675, 675, 922, 922, 932, 932, 984, 984, 1002, 1002, 1010, 1010, 1026, 1026, 1052, 1052, 1063, 1063, 1091, 1091, 1092, 1092, 1097, 1097, 1113, 1113, 1226, 1226, 1231, 1231], "M": [-109, -109, -109, -109, -91, -91, -91, -91, -62, -62, -62, -62, 21, 21, 21, 21, 78, 78, 78, 78, 114, 114, 114, 114, 146, 146, 146, 146, 154, 154, 154, 154, 180, 180, 180, 180, 202, 202, 202, 202, 222, 222, 222, 222, 258, 258, 258, 258, 290, 290, 290, 290, 303, 303, 303, 303, 318, 318, 318, 318, 359, 359, 359, 359, 367, 367, 367, 367, 470, 470, 470, 470, 496, 496, 496, 496, 512, 512, 512, 512, 522, 522, 522, 522, 536, 536, 536, 536, 675, 675, 675, 675, 941, 941, 941, 941, 994, 994, 994, 994, 1028, 1028, 1028, 1028, 1046, 1046, 1046, 1046, 1088, 1088, 1088, 1088, 1104, 1104, 1104, 1104, 1231, 1231, 1231, 1231], "R": [-108, -108, -108, -108, -99, -99, -99, -99, -88, -88, -88, -88, 35, 35, 35, 35, 86, 86, 86, 86, 106, 106, 106, 106, 152, 152, 152, 152, 157, 157, 157, 157, 168, 168, 168, 168, 183, 183, 183, 183, 247, 247, 247, 247, 263, 263, 263, 263, 285, 285, 285, 285, 297, 297, 297, 297, 345, 345, 345, 345, 354, 354, 354, 354, 365, 365, 365, 365, 462, 462, 462, 462, 502, 502, 502, 502, 506, 506, 506, 506, 506, 506, 506, 506, 539, 539, 539, 539, 677, 677, 677, 677, 975, 975, 975, 975, 983, 983, 983, 983, 1004, 1004, 1004, 1004, 1064, 1064, 1064, 1064, 1082, 1082, 1082, 1082, 1095, 1095, 1095, 1095, 1234, 1234, 1234, 1234]}, "dispersion_cm-1": {"(ζ, 0, 0)": {"ζ = 0": [-153, -153, -152, -143, -143, -80, -80, -66, -66, -66, -56, -50, 0, 0, 0, 32, 32, 59, 64, 72, 72, 72, 90, 90, 109, 109, "…", 1095, 1099, 1099, 1126, 1218, 1230, 1230, 1230], "ζ = 1/4*": [-148, -140, -140, -124, -103, -97, -70, -62, -58, -58, -53, -49, 17, 24, 40, 43, "…", 1122, 1221, 1229, 1230, 1231], "ζ = 1/2": [-136, -136, -133, -133, -76, -76, -69, -69, -50, -50, -39, -39, -22, -22, 23, 23, 59, 59, 75, 75, 83, 83, 101, 101, 134, 134, 140, 140, 168, 168, "…", 1092, 1092, 1097, 1097, 1113, 1113, 1226, 1226, 1231, 1231]}, "(ζ, ζ, 0)": {"ζ = 0": [-153, -153, -152, -143, -143, -80, -80, -66, -66, -66, -56, -50, 0, 0, 0, 32, 32, 59, 64, 72, 72, 72, 90, 90, 109, 109, "…", 1095, 1099, 1099, 1126, 1218, 1230, 1230, 1230], "ζ = 1/4*": [-142, -132, -114, -110, -89, -87, -76, -67, -60, -59, -59, -50, -36, -29, -24, "…", 1118, 1223, 1230, 1231, 1232], "ζ = 1/2": [-109, -109, -109, -109, -91, -91, -91, -91, -62, -62, -62, -62, 21, 21, 21, 21, 78, 78, 78, 78, 114, 114, 114, 114, 146, 146, 146, 146, 154, 154, 154, 154, 180, 180, 180, 180, 202, 202, 202, 202, 222, 222, 222, 222, 258, 258, 258, 258, 290, 290, 290, 290, 303, 303, 303, 303, 318, 318, 318, 318, "…", 1028, 1028, 1028, 1028, 1046, 1046, 1046, 1046, 1088, 1088, 1088, 1088, 1104, 1104, 1104, 1104, 1231, 1231, 1231, 1231]}, "(ζ, ζ, ζ)": {"ζ = 0": [-153, -153, -152, -143, -143, -80, -80, -66, -66, -66, -56, -50, 0, 0, 0, 32, 32, 59, 64, 72, 72, 72, 90, 90, 109, 109, "…", 1095, 1099, 1099, 1126, 1218, 1230, 1230, 1230], "ζ = 1/4*": [-134, -123, -123, -90, -90, -86, -78, -68, -68, -58, -52, -52, -35, -24, -24, 35, 35, 39, 81, 81, 104, 107, 107, "…", 1102, 1113, 1226, 1231, 1232, 1232], "ζ = 1/2": [-108, -108, -108, -108, -99, -99, -99, -99, -88, -88, -88, -88, 35, 35, 35, 35, 86, 86, 86, 86, 106, 106, 106, 106, 152, 152, 152, 152, 157, 157, 157, 157, 168, 168, 168, 168, 183, 183, 183, 183, 247, 247, 247, 247, 263, 263, 263, 263, 285, 285, 285, 285, 297, 297, 297, 297, 345, 345, 345, 345, "…", 1004, 1004, 1004, 1004, 1064, 1064, 1064, 1064, 1082, 1082, 1082, 1082, 1095, 1095, 1095, 1095, 1234, 1234, 1234, 1234]}}, "density_of_states": {"bin_width_cm-1": 100, "percent_of_modes": [6, 14, 13, 12, 5, 12, 3, 0, 0, 6, 11, 2, 3], "percent_imaginary": 11.6}, "mean_frequency_cm-1": null, "zero_point_energy_meV_per_atom": null, "vibrational_entropy_J_per_K_mol_atoms": null, "isochoric_heat_capacity_J_per_K_mol_atoms": null}, "structure": {"cell": {"a": 8.154}, "sites": [["P", "8c", 0.3876, 0.3876, 0.3876], ["Se", "4a", 0, 0, 0], ["O", "4b", 0.5, 0.5, 0.5], ["O", "24d", 0.0462, 0.7141, 0.3903]], "relaxed_in": "r²SCAN", "starting_structure": "a calculated one from the Open Quantum Materials Database"}, "ground_state": {"method": "r²SCAN", "program": "our DFT code", "energy_above_hull_meV_per_atom": 114, "magnetic_order": "none"}, "notes_on_the_results": {"notes": ["There are imaginary modes at 4 of the 4 wavevectors that were calculated. The lowest calculated mode is 153i cm⁻¹ at Γ. It has 59% of its kinetic energy on O and 34% on Se. O moves furthest. So the crystal would distort at 0 K, unless zero-point motion prevents it. Heat can make such a structure stable, which harmonic phonons can't show.", "The optical frequencies at Γ are without the shift of the longitudinal modes, which takes none above the highest.", "The sums over the modes don't count as values, since they need every mode to be real. With every imaginary mode, which is 11.6% of all, taken as a real one of the same size, the sums over the zone give a mean frequency of 463 cm⁻¹, a zero-point energy of 86.1 meV per atom, and at 298 K an entropy of 20.7 and a heat capacity of 16.8 J/(K·mol of atoms). The lowest gap in the spectrum runs from 371 to 462 cm⁻¹."]}, "run_times": {"this_property": ["Our DFT code, r²SCAN single point (40 atoms, 16 k-points): 18 s on 4 vCPUs (AMD EPYC).", "Our DFT code, r²SCAN single point, 48 runs: from 10 s (40 atoms, 16 k-points) to 31 s (80 atoms, 2×2×2 k-mesh) on 16 vCPUs, summing to 14 min.", "Our DFT code, r²SCAN DFPT permittivity and Born charges with their ground state (40 atoms, 3×3×3 k-mesh, further k-points of its own for the field's response): 21 s on 16 vCPUs (AMD EPYC).", "phonopy, phonon spectrum and thermal properties from given force constants (40 atoms): 9 s on 4 vCPUs (Intel Xeon).", "phonopy, phonon density of states from given force constants (40 atoms): 2 s on 4 vCPUs (Intel Xeon).", "phonopy, phonon dispersion from given force constants (40 atoms): 2 s on 4 vCPUs (Intel Xeon).", "Together these used 3.9 vCPU-hours."]}}